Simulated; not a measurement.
{"conductor": "MoP (WC type)", "boundary": "(22-43) twin boundary", "disorientation_deg": 93, "series": ["The resistance of grain boundaries in MoP (WC type): twins by 180° on planes through [1-100]", "The resistance of grain boundaries in MoP (WC type): twins by 180° about the boundary's normal", "The resistance of the (22-43) twin boundary in WC type conductors"], "method": "Landauer transmission at zero bias between two semi-infinite perfect crystals, from plane-wave PAW DFT in our DFT code, in r²SCAN, PBEsol and LAK (the meta-GGA of Lebeda, Aschebrock and Kümmel), all on one structure. The junction's potential comes from a slab of 154 atoms, with about 15 Å or more of each crystal, k-points that span 57 Å or more, Fermi–Dirac occupations at 300 K and no search for lower electronic states. Each crystal's potential comes from a bulk run of its own. The plane waves fade out smoothly around 450 eV in r²SCAN, 300 eV in PBEsol and 570 eV in LAK. The conductance per area, G, is averaged over the electrons' energies at 300 K, with the atoms at rest, and is summed over 319 inequivalent k-points in r²SCAN, which the program refined. With G₁ and G₂ the perfect crystals' ballistic conductances, the specific resistance is 1/G − (1/G₁ + 1/G₂)/2, a formula that takes the arriving electrons' directions to be randomised. 1 fΩ m² is 10⁻¹⁵ Ω m². In r²SCAN, PBEsol and LAK we left out the program's second self-consistent run, at 300 K and on refined k-points.", "structure_found_by": "The clean boundary is flat, ordered and at 0 K. 1,705 trials on interatomic potentials, ranked by the learned potential PET-MAD, proposed its forms, at the crystal's own composition. r²SCAN relaxed the best in a periodic bicrystal, whose boundaries are about 14 Å apart, and this is the lowest that ended soundly, or the simplest that ties with it. It was then set between two perfect crystals at r²SCAN's lattice, which were held at the offset of that bicrystal's grains, and r²SCAN relaxed the 20 Å between them again, in a slab with about 7 Å or more of each.", "tests": "On 15 ordered grain boundaries in 11 conductors, 25 Å of each crystal in the slab changed the resistance by at most 0.5%. Relaxing a region about 10 Å thicker around each of those boundaries changed its resistance by at most 2%. As a second code, SIESTA with TBtrans repeated 200 of our smaller ordered boundaries in PBEsol, on the same structures and by the same formula. Of those, 95 had a guest, and 183 were drawn at random. It gave no result on 2 more. Our DFT code's whole resistance differed from SIESTA's by a median 1.3%, and by at most 20%.", "lab_check": "We found no usable measurement of the resistance of a boundary or fault in such a compound. On elemental metals' clean boundaries this method missed its lab check, as in earlier studies, since real polycrystals resisted up to several times as much.", "results": {"r²SCAN": {"specific_resistance_fOhm_m2": 2.23, "conductance_per_fOhm_m2": 0.2693, "perfect_crystal's_ballistic_conductance_per_fOhm_m2": 0.676, "percent_of_channels_reflected": 60.1, "program's_estimate_of_the_k_sum's_error_in_the_conductance_percent": 0.8}, "PBEsol": {"specific_resistance_fOhm_m2": 2.21, "conductance_per_fOhm_m2": 0.2738, "perfect_crystal's_ballistic_conductance_per_fOhm_m2": 0.693, "percent_of_channels_reflected": 60.5, "program's_estimate_of_the_k_sum's_error_in_the_conductance_percent": 0.8}, "LAK": {"specific_resistance_fOhm_m2": 2.25, "conductance_per_fOhm_m2": 0.2654, "perfect_crystal's_ballistic_conductance_per_fOhm_m2": 0.661, "percent_of_channels_reflected": 59.8, "program's_estimate_of_the_k_sum's_error_in_the_conductance_percent": 0.8}}, "range_across_methods_as_percent_of_their_mean": 2.0, "resistivity_that_one_such_boundary_across_a_line_every_10_nm_would_add_uOhm_cm": {"r²SCAN": 22.3, "PBEsol": 22.1, "LAK": 22.5}, "copper_calculated_likewise": {"boundary": "Σ5 (210)[001] symmetric tilt boundary", "specific_resistance_fOhm_m2": {"r²SCAN": 0.142, "PBEsol": 0.14, "LAK": 0.146}, "this_boundary's_over_that": {"r²SCAN": 16, "PBEsol": 16, "LAK": 15}}, "the_boundary": {"about": "In r²SCAN, for the clean boundary in the periodic bicrystal. A bond joins unlike atoms within 3.07 Å. An atom is disturbed if its neighbours lie, as a root mean square, over a tenth of the shortest bond from their places in either grain.", "lattice_constants_A": [3.235, 3.235, 3.181], "energy_J_m2": 1.946, "excess_volume_A3_per_A2": 0.28, "repeat's_area_A2": 44.8, "the_boundary's_plane_is": "no mirror or glide plane", "disturbed_atoms_per_nm2": 35.7, "net_bonds_missing_per_nm2": 8.9, "shortest_distances_A": {"bicrystal": {"Mo–Mo": 2.73, "Mo–P": 2.36, "P–P": 2.42}, "bulk": {"Mo–Mo": 3.18, "Mo–P": 2.45, "P–P": 3.18}}}, "its_electrons": {"method": "r²SCAN", "percent_reflected_at_0.15_eV_below_the_Fermi_level_at_it_and_0.15_eV_above": [60, 60, 61], "least_and_most_Bader_charge_e": {"between_the_crystals": {"Mo": [0.69, 0.82], "P": [-0.87, -0.7]}, "in_the_lower_crystal": {"P": -0.81, "Mo": 0.81}}}, "structure": {"repeat_in_the_plane_A": [[5.6036, 0.0, 0.0], [2.8018, 8.0021, 0.0]], "lower_crystal": {"fills_the_heights_below_A": 4.106, "vectors_A": [[5.6036, 0.0, 0.0], [2.8018, 8.0021, 0.0], [-2.8018, -3.5105, 0.6431]], "atoms_A": [["Mo", 6.415, 2.819, 6.839], ["P", 5.481, 2.536, 9.09]]}, "atoms_between_A": [["Mo", 0.809, 0.858, 4.268], ["P", 5.477, 3.103, 4.585], ["Mo", 6.414, 5.35, 4.911], ["P", 5.478, 7.59, 5.234], ["Mo", 3.612, 1.835, 5.545], ["P", 2.678, 4.086, 5.868], ["Mo", 3.611, 6.332, 6.204], ["P", 5.477, 0.571, 6.519], ["Mo", 6.415, 2.821, 6.834], ["P", 5.485, 5.066, 7.173], ["Mo", 6.414, 7.31, 7.484], ["P", 2.678, 1.551, 7.79], ["Mo", 3.608, 3.796, 8.113], ["P", 2.684, 6.041, 8.465], ["Mo", 0.808, 0.298, 8.764], ["P", 5.474, 2.565, 9.07], ["Mo", 6.407, 4.799, 9.432], ["P", 5.478, 7.022, 9.746], ["Mo", 3.604, 1.274, 10.041], ["P", 2.673, 3.534, 10.354], ["Mo", 3.617, 5.769, 10.722], ["P", 8.25, 7.972, 10.971], ["Mo", 0.805, 2.258, 11.3], ["P", 5.512, 4.544, 11.785], ["Mo", 6.442, 6.706, 12.062], ["P", 2.63, 0.93, 12.218], ["Mo", 3.605, 3.212, 12.52], ["P", 2.695, 5.393, 13.101], ["Mo", 3.56, 7.68, 13.122], ["P", 5.318, 1.776, 13.404], ["Mo", 1.976, 1.97, 14.334], ["P", 5.834, 7.675, 14.443], ["Mo", 4.761, 5.57, 14.794], ["P", 5.761, 3.41, 15.14], ["Mo", 4.775, 1.004, 15.58], ["P", 2.927, 6.818, 15.749], ["Mo", 1.979, 4.621, 16.152], ["P", 2.935, 2.358, 16.473], ["Mo", 1.994, 0.108, 16.78], ["P", 5.724, 5.863, 17.05], ["Mo", 4.8, 3.623, 17.394], ["P", 5.745, 1.378, 17.776], ["Mo", 7.6, 7.142, 18.06], ["P", 2.919, 4.904, 18.361], ["Mo", 1.991, 2.659, 18.704], ["P", 2.924, 0.408, 19.017], ["Mo", 4.792, 6.159, 19.332], ["P", 5.718, 3.923, 19.657], ["Mo", 4.792, 1.673, 19.997], ["P", 2.923, 7.424, 20.297], ["Mo", 1.989, 5.18, 20.621], ["P", 2.923, 2.939, 20.95], ["Mo", 1.991, 0.692, 21.268], ["P", 5.725, 6.445, 21.583], ["Mo", 4.792, 4.201, 21.912], ["P", 5.729, 1.958, 22.237], ["Mo", 7.596, 7.713, 22.549], ["P", 2.926, 5.467, 22.872], ["Mo", 1.992, 3.219, 23.201], ["P", 2.926, 0.974, 23.521]], "upper_crystal": {"fills_the_heights_above_A": 23.679, "vectors_A": [[-5.6036, 0.0, 0.0], [-2.8018, -8.0021, 0.0], [2.8018, 3.5105, 0.6431]], "atoms_A": [["Mo", 1.991, 5.183, 20.624], ["P", 2.924, 5.466, 22.875]]}}, "run_times": ["r²SCAN relaxation between two leads, in our DFT code (104 atoms): 16 s on one H100.", "r²SCAN transmission in our DFT code (154 atoms): 117 s on one H100.", "PBEsol transmission in our DFT code (154 atoms): 92 s on one H100.", "LAK transmission in our DFT code (154 atoms): 139 s on one H100."]}